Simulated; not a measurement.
{"formula": "Ba4In2O7", "space_group": "Cmcm", "property": "surface energy and band edges", "of": {"face": "(1 1 0)", "terminations": ["InO (out of InO2), with BaO at 0.46 Å beneath it as cut", "O (out of InO2), with Ba at 0.33 Å, O at 0.45 Å and Ba at 1.07 Å beneath it as cut"]}, "method": {"name": "r²SCAN+rVV10 on a slab", "program": "dft"}, "notes": ["The cut shares one plane's atoms unevenly between the two sides, and a face that ends in a whole plane can have very different values.", "The cut breaks 16.6 Ba–O (2.63 to 3.06 Å) and 5.9 In–O (2.09 to 2.26 Å) bonds per nm², for the two new faces together.", "The slab's two sides differ, so its energy and stress are their means, and any pair of numbers is in the order of the terminations.", "The slab is bare and stoichiometric. A learned potential (PET-OMat) chose its cut.", "The remaining notes are on the crystal's structure and ground state.", "The gap of an oxide of Zn, Cd, In or tetravalent Sn in r²SCAN+rVV10 is often half the real one."], "caution": "Some of these results are doubtful; see the notes after them.", "structure": {"cell": {"a": 5.9, "b": 27.827, "c": 5.913}, "sites": [["Ba", "4c", 0, 0.0483, 0.25], ["Ba", "4c", 0, 0.1857, 0.25], ["Ba", "4c", 0, 0.3135, 0.25], ["Ba", "4c", 0, 0.4473, 0.25], ["In", "4c", 0, 0.611, 0.25], ["In", "4c", 0, 0.8754, 0.25], ["O", "4c", 0, 0.5369, 0.25], ["O", "4c", 0, 0.7941, 0.25], ["O", "4c", 0, 0.9545, 0.25], ["O", "16h", 0.2429, 0.3714, 0.5068]], "relaxed_in": "r²SCAN+rVV10", "starting_structure": "a calculated one from the Alexandria database", "slab": {"atoms": 78, "thickness_A": 17.3, "surface_cell": {"a": 5.91, "b": 14.22, "gamma": 90.0}}}, "values": {"mean_surface_energy_J_per_m2": null, "ionisation_energy_eV": null, "electron_affinity_eV": null}, "ground_state": {"method": "r²SCAN+rVV10", "program": "dft", "energy_above_hull_meV_per_atom": 89, "magnetic_order": "none"}, "notes_on_the_results": {"notes": ["As cut, the slab has an electric field inside, from a polar cut or from charge that passes between its sides, and it wasn't relaxed. Another termination of this face needn't have one. Such a field tilts a slab's levels, and makes its energy depend on its thickness. So its figures are unreliable, and none is given as a value.", "The remaining notes are on the crystal's structure and ground state.", "Learned potentials relaxed some other structures of this formula and put them higher, and DFT didn't calculate them, so one may still be lower."], "on_the_method": {"known_error": "None applies, since it gives no value."}}, "run_times": {"this_property": ["The learned potential PET-OMat, first guess at the structure, which DFT may not use (26 atoms): 9 s on 4 vCPUs (AMD EPYC).", "The learned potential PET-OMat, screening and relaxations of candidate slabs, 5 runs: from 3.1 min (at most 200 atoms, 1 face) to 13 min (at most 128 atoms, 14 faces) on 16 vCPUs (AMD EPYC), summing to 37 min.", "r²SCAN+rVV10 relaxation in a fixed cell, 8 runs (cell with vacuum): from 64 s (104 atoms, 2 k-points, 7 steps) to 10 min (104 atoms, 4 k-points, 28 steps) on 16 vCPUs (AMD EPYC), summing to 35 min.", "r²SCAN+rVV10 single point, 19 runs: from 19 s (52 atoms, 20 k-points) to 15 min (156 atoms, 20 k-points, cell with vacuum) on 16 vCPUs (AMD EPYC), summing to 45 min.", "r²SCAN+rVV10 single point (26 atoms, 40 k-points): 32 s on 4 vCPUs (AMD EPYC).", "r²SCAN+rVV10 single point with band energies, 4 runs (156 atoms, cell with vacuum): from 4.7 min (6 k-points, bands at 14 k-points) to 10 min (4 k-points, bands at 14 k-points) on 16 vCPUs (AMD EPYC), summing to 28 min.", "r²SCAN+rVV10 single point with band energies, 2 runs (26 atoms, bands at 1 k-point): 22 s (20 k-points) and 23 s (36 k-points) on 4 vCPUs (AMD EPYC).", "HSE06 single point with band energies (26 atoms, 36 k-points, bands at 2 k-points): 36 s on 32 vCPUs (AMD EPYC).", "HSE06 single point, 2 runs (104 atoms, cell with vacuum): 3.4 min (2 k-points) and 6.7 min (4 k-points) on 16 vCPUs (AMD EPYC).", "Together these used 42 vCPU-hours.", "These runs were for 6 cuts of its faces together."]}}